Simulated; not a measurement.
{"formula": "Y2FeIr2", "space_group": "Immm", "property": "altermagnetism and spin splitting", "method": {"name": "r²SCAN", "program": "dft", "known_error": "Its classing of a given order agreed with a second analysis for all 137 antiferromagnets in our tests, so it is as sure as the calculated order and structure."}, "notes": ["The values leave out spin–orbit coupling.", "The remaining notes are on the crystal's structure and ground state.", "r²SCAN puts the magnetic metals Cr, Fe and Co too low in energy beside many of their compounds, so one that has been made can seem unstable, most of all where that element is among its competing phases.", "r²SCAN can give a metal moments that are too large, or that the real one lacks, and can choose the wrong order."], "caution": "The crystal's structure or ground state is in some doubt; see the notes after the results.", "values": {"is_altermagnet": false, "largest_spin_moment_within_a_sphere_μB": 3.06}, "structure": {"cell": {"a": 4.06, "b": 5.721, "c": 8.515}, "sites": [["Y", "4i", 0, 0, 0.296], ["Fe", "2b", 0, 0.5, 0.5], ["Ir", "4g", 0, 0.2646, 0]], "relaxed_in": "r²SCAN", "starting_structure": "a calculated one from the Alexandria database"}, "ground_state": {"method": "r²SCAN", "program": "dft", "energy_above_hull_meV_per_atom": 2, "magnetic_order": "antiferromagnetic"}, "notes_on_the_results": {"notes": ["In the calculated order, spins are parallel out to 4.06 Å, and opposed in half of the Fe–Fe pairs at 5.52 Å and in all at 5.72 Å. The real crystal's pattern can be another.", "It isn't an altermagnet, since a translation takes one spin's atoms to the other's, which makes the two spins' bands the same at every k-point. None of the orders that were searched is one.", "The remaining notes are on the crystal's structure and ground state.", "In its magnetic order, a distortion strains the crystal by up to 0.2%, which is averaged out in the structure that is given."]}}